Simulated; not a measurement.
{"formula": "V3W", "space_group": "P4/mmm", "property": "electric field gradients and quadrupole couplings", "method": {"name": "r²SCAN", "program": "dft", "known_error": "In our tests on 74 crystals, none a known magnet or with a U, 83 quadrupole couplings lay typically 10% from the measured ones, but small ones can be far off, and in four salts with nearly degenerate d orbitals Fe's Mössbauer splittings were mostly 1.6 to 3 times too large."}, "notes": ["The gradients are for atoms at rest. Vzz is the tensor's principal value of largest size. A coupling is the size of eQVzz/h, for the isotope's tabulated quadrupole moment Q (Stone, IAEA, INDC(NDS)-0833, 2021). A site's number counts its element's sites in the structure's order.", "Spin–orbit coupling is left out, which can move the gradients at and beside W. In our tests it moved some heavy elements' by next to nothing, and Bi's in Bi₂Se₃ by over half.", "We haven't compared a gradient at W with measurement, so the known error doesn't cover it.", "The remaining notes are on the crystal's structure and ground state.", "r²SCAN can give a metal moments that are too large, or that the real one lacks, and can choose the wrong order."], "caution": "Some of these results are doubtful; see the notes after them.", "values": {"sites": {"V1": {"Vzz_1e21_V_per_m2": 0.6, "asymmetry": 0.26, "Vzz_axis": "along c", "isotope": "51V", "quadrupole_coupling_size_MHz": 0.749, "highest_NQR_line_MHz": 0.159}, "V2": {"Vzz_1e21_V_per_m2": -2.07, "asymmetry": 0.9, "Vzz_axis": "at right angles to c", "isotope": "51V", "quadrupole_coupling_size_MHz": 2.6, "highest_NQR_line_MHz": 0.508}, "W": {"Vzz_1e21_V_per_m2": -3.84, "asymmetry": 0.15}}}, "structure": {"cell": {"a": 4.291, "c": 3.035}, "sites": [["V", "1a", 0, 0, 0], ["V", "2e", 0, 0.5, 0.5], ["W", "1c", 0.5, 0.5, 0]], "relaxed_in": "r²SCAN", "starting_structure": "a calculated one from the Alexandria database"}, "ground_state": {"method": "r²SCAN", "program": "dft", "energy_above_hull_meV_per_atom": 7, "magnetic_order": "antiferromagnetic"}, "notes_on_the_results": {"notes": ["By Löwdin's projections, V1's d orbitals hold 3.95 electrons, and dxy + dx²−y² − (dxz + dyz)/2 − dz² is +0.01, with z along the axis of Vzz; V2's d orbitals hold 4.00 electrons, and dxy + dx²−y² − (dxz + dyz)/2 − dz² is −0.04, with z along the axis of Vzz. These counts move charge from anions to cations, so they compare only between sites with like neighbours, and to about 0.03 electron. A positive imbalance makes Vzz more positive, but uneven p orbitals, which aren't counted, often outweigh it.", "At W, a coarser mesh of k-points may change the gradient by up to a quarter, or by 0.04 × 10²¹ V/m² where it is small.", "The gradients are those of the magnetic state, whose order, uneven filling of the orbitals or slight distortion can give a site a gradient or an asymmetry that the structure's symmetry forbids. Where it makes a site's atoms differ, the largest is given. Vzz runs from −2.07 to −1.76 at V2. An NQR line leaves out the hyperfine field of that order, which would split it.", "Where the asymmetry is near 1, Vzz's sign and axis say little.", "The remaining notes are on the crystal's structure and ground state.", "Another structure of this formula, one built by analogy with a form of V₃Mo, in space group Fm-3m, lies 6 meV per atom below the crystal."]}, "run_times": {"this_property": ["r²SCAN single point with electric field gradients, 2 runs (8 atoms, spin-polarised): 36 s (1,728 k-points) and 71 s (3,840 k-points) on 16 vCPUs (AMD EPYC).", "r²SCAN single point (8 atoms, 2,016 k-points, spin-polarised): 63 s on 16 vCPUs (Intel Xeon).", "Together these used 45 vCPU-minutes."]}}